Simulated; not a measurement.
{"property": "adsorption energy", "adsorbate": "MoF6", "adsorbate_name": "molybdenum hexafluoride", "adsorbate_formula": "F6Mo", "surface": "bare Cu(100)", "series": ["Adsorption of compounds of Mo on bare Cu(100), changing the ligands"], "definition": "The energy of the slab with one adsorbate, less those of the relaxed clean slab and the free adsorbate, so that a negative one means binding. It has no zero-point, thermal or spin–orbit term.", "method": "Plane-wave PAW DFT, with a dipole correction and Gaussian smearing of 0.2 eV, extrapolated to none. r²SCAN+rVV10 relaxed the slabs at a cutoff of 570 eV with a shifted 2×2 mesh, and their energies are single points with a shifted 4×4 mesh. rev-vdW-DF2 and vdW-DF2 each relaxed the lowest structure and its references again, with no search of its own (so a looser form may be lower in it) and with the slab scaled to its own lattice, at 510 eV (570 for vdW-DF2). The free adsorbate is in a box, at Γ with 0.01 eV of smearing. The DFT code's cutoffs are the middle of a smooth edge, and its single points have its search for lower electronic states. Its runs with the adsorbate are spin-polarised, with a free moment.", "slab": "The slab was cut from the bulk crystal, with 4 atomic layers. The lowest 2 are held at the bulk's places. Its cell has 64 Cu, and one adsorbate on one side, which is 0.99 per nm².", "search": "The learned potential PET-MAD with D3 and another learned potential proposed poses from 240 starts and 48 further moves. DFT took a few steps in 10 trials, and went on to relax 4. The search was for the whole molecule, and didn't look for its reactions, whose products may lie much lower. Starts were put in contact, so a barrier may lie between the gas and a structure here.", "known_errors": "Against 16 measured energies of NH₃ and small organic molecules on Cu, Ag, Au and Pt, r²SCAN+rVV10 failed our check. It missed them by 0.22 eV on average (31% of their mean), always binding too strongly, and changes between like cases by 0.22 eV (42%). The other methods' errors in the energies were 11% in rev-vdW-DF2, 34% in vdW-DF2 and 55% in RPBE (4 cases). None of those adsorbates had F or Mo. Against the RPA on its own structures, on Cu, Ru, Mo and TiN, r²SCAN+rVV10 bound molecules more strongly by 0.42 eV on average (44%, in 38 cases), and atoms and radicals by 0.45 eV (12%, in 17). rev-vdW-DF2 did so by 21% and 13%. In 70 random cases, two searches that were at least as thorough as this one differed by over 0.05 eV in five (by up to 1.2 eV, or about 50%), and in a sixth only one of them found a minimum with the molecule whole. So a lower structure is missed in a few per cent or more. In 25 cases, 1.3 to 2 times the area moved the energy by 0.02 eV on average (1%), and 0.19 at most. On ten metallic faces two more held layers moved CO's and O's energies by 0.06 eV on average (2%), and by 0.13 at most.", "adsorption_energy_eV": {"r²SCAN+rVV10": -1.96, "rev-vdW-DF2": -1.2, "vdW-DF2": -1.6}, "log10_of_the_desorption_rate_per_s": {"about": "Only an estimate, which takes the binding energy for the barrier. Its prefactor of 1e16 per second is assumed, and could be off by two or three powers of ten. Each 0.1 eV of error in the energy is about another, and r²SCAN+rVV10 mostly binds too strongly, so the true rate is probably higher, and may lie outside the range. A reaction may come first.", "150 °C": {"r²SCAN+rVV10": -7, "range_over_the_functionals": [-7, 2]}, "300 °C": {"r²SCAN+rVV10": -1, "range_over_the_functionals": [-1, 5]}}, "in_r²SCAN+rVV10": {"geometry": {"about": "A bond here is a distance within 0.4 Å of the sum of two covalent radii, or 0.3 Å with H.", "binding": "2 of its F are each bonded to 1 Cu of the surface; 1 of its F is bonded to 2 Cu of the surface.", "bonds_to_the_surface": {"adsorbate F (which had bonds to 1 Mo) to surface Cu": {"ang": [2.02, 2.02, 2.13, 2.13], "bond_index_ICOBI": [0.11, 0.1, 0.08, 0.08]}}, "height_of_its_lowest_F_over_the_outermost_Cu_ang": 1.72, "its_most_changed_bonds_free_and_adsorbed_ang": {"Mo–F": [[1.829, 2.056], [1.829, 1.977], [1.829, 1.975], [1.829, 1.862]]}, "largest_move_in_the_slab_but_for_H_ang": {"Cu": 0.09}, "shortest_distance_to_its_periodic_images_ang": 7.12}, "parts_of_the_energy_eV": {"straining_the_slab": 0.08, "straining_the_adsorbate": 1.36, "joining_the_two_in_those_shapes": -3.4}, "rVV10's_term_within_the_whole_eV": -0.33, "bader_charges_e": {"net_on_the_adsorbate's_atoms": -1.14, "at_its_closest_bonds_before_and_after": {"adsorbate F (which had bonds to 1 Mo)": [-0.54, -0.7], "surface Cu": [-0.02, 0.21]}}, "dipole_of_the_free_adsorbate_debye": 0.0, "work_function_clean_and_covered_eV": [4.66, 5.82], "d_band_centre_of_the_clean_site_from_the_fermi_level_eV": {"Cu": -2.5}, "moments_muB": {"free_adsorbate": 0.0, "clean_slab": 0.0, "slab_with_the_adsorbate": 1.34, "of_which_on_the_adsorbate_by_hirshfeld": 1.32}, "other_relaxed_structures": [{"binding": "3 of its F are each bonded to 1 Cu of the surface.", "closest_bonds": ["adsorbate F (which had bonds to 1 Mo) to surface Cu, 2.07 Å", "adsorbate F (which had bonds to 1 Mo) to surface Cu, 2.08 Å"], "spin": "Unlike the main structure, this one was calculated without spin, and wasn't tested for a magnetic state."}, {"binding": "Its Mo is bonded to 1 Cu of the surface; 4 of its F are each bonded to 1 Cu of the surface.", "closest_bonds": ["adsorbate Mo (which had bonds to 6 F) to surface Cu, 2.76 Å", "adsorbate F (which had bonds to 1 Mo) to surface Cu, 2.10 Å"], "spin": "Unlike the main structure, this one was calculated without spin, and wasn't tested for a magnetic state.", "energy_from_the_same_zero_eV": -1.12}], "structure": {"about": "In Å, from the slab's nearest atom, with z along the outward normal.", "cell_ang": [[10.07, 0.0, 0.0], [0.0, 10.07, 0.0], [0.0, 0.0, 26.0]], "adsorbate": ["Mo -1.13 -1.30 3.17", "F -0.15 -2.56 2.01", "F -1.98 0.17 3.86", "F -0.15 -0.04 2.01", "F 0.18 -1.30 4.50", "F -2.52 -1.31 1.66", "F -1.98 -2.78 3.87"], "nearest_atoms_of_the_slab": ["Cu 0.00 0.00 0.00", "Cu 0.00 -2.62 0.00", "Cu -2.60 -2.62 -0.02", "Cu -2.60 0.01 -0.02", "Cu -0.04 2.50 -0.08", "Cu -0.04 -5.11 -0.08", "Cu -5.11 -2.57 -0.09", "Cu -5.10 -0.04 -0.09", "Cu 2.51 -0.05 -0.09", "Cu 2.51 -2.57 -0.09", "Cu -1.29 -1.31 -1.75", "Cu -3.80 -1.31 -1.80"]}}, "as_the_other_functionals_relaxed_it": {"rev-vdW-DF2": {"lattice_longer_by_percent": 1.3, "bond_from_its_F_to_Cu_ang": 2.09}, "vdW-DF2": {"lattice_longer_by_percent": 5.4, "bond_from_its_F_to_Cu_ang": 2.12}}, "orbital_levels_from_the_vacuum_eV": {"about": "An empty level within 1.2 eV of the vacuum is left out.", "r²SCAN+rVV10": {"free_adsorbate": {"highest_filled": -11.13, "lowest_empty": -6.26}}}, "runs_below": "They are those on the slab with its adsorbate, and any that ran out of memory. The references' had like inputs, and are left out with their warnings. The first steps were stopped after six on purpose, which the DFT code can call a failure.", "run_times": ["relaxations with a learned potential, and not DFT (71 atoms): 28 s on one shared H100.", "search for poses with the learned potential PET-MAD-S 1.6.0 and D3 (71 atoms): 839 s on 16 vCPUs (AMD EPYC).", "r²SCAN+rVV10 first steps from several poses in the DFT code, 3 runs (71 atoms): 635 to 1,139 s each on 8 vCPUs (AMD EPYC, Intel Xeon).", "r²SCAN+rVV10 relaxation, 2 runs (71 atoms): 323 to 1,943 s each on 8 vCPUs (Intel Xeon).", "r²SCAN+rVV10 single point, 2 runs (71 atoms): 966 to 1,681 s each on 32 vCPUs (AMD EPYC).", "r²SCAN+rVV10 single point, 2 runs (71 atoms): 335 to 371 s each on 16 vCPUs (AMD EPYC).", "rev-vdW-DF2 relaxation (71 atoms): 676 s on 8 vCPUs (Intel Xeon).", "rev-vdW-DF2 single point (71 atoms): 170 s on 32 vCPUs (AMD EPYC).", "vdW-DF2 relaxation (71 atoms): 796 s on 8 vCPUs (Intel Xeon).", "vdW-DF2 single point (71 atoms): 325 s on 32 vCPUs (AMD EPYC)."]}